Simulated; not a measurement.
{"formula": "GeSiSe3", "space_group": "C2/m", "property": "Seebeck coefficient against doping and temperature", "of": {"carriers": "holes"}, "method": {"name": "Boltzmann equation at a constant relaxation time, on r²SCAN's bands with spin–orbit coupling and without rVV10", "program": "The DFT code and BoltzTraP2 26.3.1", "known_error": "In our only tests with gaps over 1 eV in r²SCAN, on three oxides and TiCoSb, whose gaps reach 2.2 eV, it fell short of all 14 measured coefficients, typically by a third. Our checks add no k-points between the lines that a note describes, so a value can occasionally be off by several times what they show, above all where many bands cross near an edge, as in a supercell."}, "notes": ["Each mass is that of one parabolic band with as many holes and the same conductivity or Seebeck coefficient. Those are of the holes alone, and count the undoped crystal's own among them.", "While one sign of carrier conducts, the coefficient depends on how the relaxation time changes with energy, and not on its length. The second set of values has scattering in proportion to the density of states, which in doped crystals missed measurements by more, nearly always falling short, and sometimes had the wrong sign.", "The highest power factor is sought among the dopings of 10¹⁷ to 10²¹ per cm³ that give the coefficient the carriers' own sign, and leave the Fermi level within 0.5 eV of the gap.", "Doping only moves the Fermi level in the static crystal's bands, which is crude at 10²¹ per cm³. Phonon drag and polarons are left out, and whether the crystal can be so doped or so heated isn't calculated."], "caution": "Some of these results are doubtful; see the notes after them.", "values": {"net_doping_per_cm3": [1e+18, 1e+19, 1e+20, 1e+21], "seebeck_coefficient_microvolt_per_K": {"300 K": [567, 369, 179, 24], "600 K": [637, 439, 242, 48], "900 K": [602, 470, 272, 75]}, "seebeck_coefficient_with_scattering_by_density_of_states_microvolt_per_K": {"300 K": [530, 334, 152, 44], "600 K": [625, 427, 236, 57], "900 K": [469, 465, 271, 64]}, "seebeck_coefficient_by_axis_microvolt_per_K": {"best conducting": {"300 K": [571, 374, 183, 25], "600 K": [641, 442, 245, 47], "900 K": [618, 472, 273, 71]}, "second": {"300 K": [535, 337, 140, -37], "600 K": [580, 381, 180, 28], "900 K": [330, 425, 232, 195]}, "third": {"300 K": [501, 304, 114, -36], "600 K": [568, 370, 174, 153], "900 K": [406, 464, 282, 245]}}, "conductivity_over_relaxation_time_1e18_per_ohm_m_s": {"300 K": [0.031, 0.31, 3.0, 25], "600 K": [0.028, 0.28, 2.8, 23], "900 K": [0.028, 0.26, 2.6, 22]}, "conductivity_over_relaxation_time_by_axis_1e18_per_ohm_m_s": {"best conducting": {"300 K": [0.084, 0.84, 8.3, 73], "600 K": [0.08, 0.8, 7.9, 68], "900 K": [0.079, 0.75, 7.4, 63]}, "second": {"300 K": [0.0068, 0.067, 0.6, 0.92], "600 K": [0.0043, 0.043, 0.39, 1.0], "900 K": [0.0039, 0.031, 0.28, 1.6]}, "third": {"300 K": [0.0019, 0.019, 0.14, 0.16], "600 K": [0.001, 0.01, 0.085, 0.28], "900 K": [0.00092, 0.0075, 0.069, 0.59]}}, "undoped_seebeck_coefficient_microvolt_per_K": {"600 K": -405, "900 K": -288}, "undoped_seebeck_coefficient_with_scattering_by_density_of_states_microvolt_per_K": {"600 K": -811, "900 K": -526}, "undoped_seebeck_coefficient_by_axis_microvolt_per_K": {"best conducting": {"600 K": -282, "900 K": -201}, "second": {"600 K": -864, "900 K": -633}, "third": {"600 K": -778, "900 K": -628}}, "undoped_conductivity_over_relaxation_time_1e18_per_ohm_m_s": {"600 K": 0.00022, "900 K": 0.012}, "undoped_conductivity_over_relaxation_time_by_axis_1e18_per_ohm_m_s": {"best conducting": {"600 K": 0.00052, "900 K": 0.029}, "second": {"600 K": 0.00012, "900 K": 0.0062}, "third": {"600 K": 2e-05, "900 K": 0.0011}}, "undoped_carriers_of_each_sign_per_cm3": {"600 K": 2200000000000000.0, "900 K": 1.4e+17}, "fermi_level_below_the_valence_band_top_eV": {"300 K": [-0.11, -0.05, 0.03, 0.21], "600 K": [-0.27, -0.15, -0.02, 0.22], "900 K": [-0.44, -0.26, -0.07, 0.21]}, "conductivity_mass_in_electron_masses": {"300 K": [0.92, 0.92, 0.94, 1.1], "600 K": [0.99, 0.99, 1.0, 1.2], "900 K": [1.1, 1.1, 1.1, 1.3]}, "seebeck_mass_in_electron_masses": {"300 K": [1.8, 1.8, 1.7, 0.81], "600 K": [1.5, 1.5, 1.5, 0.8], "900 K": [1.3, 1.3, 1.3, 0.87]}, "highest_power_factor_over_relaxation_time_1e10_W_per_m_K2_s": {"300 K": 9.8, "600 K": 18, "900 K": 24}, "doping_at_that_power_factor_per_cm3": {"300 K": 1e+20, "600 K": 2e+20, "900 K": 3e+20}, "seebeck_coefficient_at_that_power_factor_microvolt_per_K": {"300 K": 156, "600 K": 174, "900 K": 182}, "gap_of_these_bands_eV": 1.08}, "structure": {"cell": {"a": 11.943, "b": 3.627, "c": 11.646, "beta": 91.08}, "sites": [["Ge", "4i", 0.101, 0, 0.1245], ["Si", "4i", 0.3911, 0, 0.296], ["Se", "4i", 0.1478, 0, 0.5868], ["Se", "4i", 0.312, 0, 0.1205], ["Se", "4i", 0.4155, 0, 0.7193]], "relaxed_in": "r²SCAN+rVV10", "starting_structure": "a calculated one from the Alexandria database"}, "ground_state": {"method": "r²SCAN+rVV10", "program": "dft", "energy_above_hull_meV_per_atom": 63, "magnetic_order": "none"}, "notes_on_the_results": {"notes": ["The undoped crystal's own electrons and holes change the coefficient by 10 μV/K or more up to 10¹⁸ per cm³ at 900 K, and the second set's often at heavier doping and lower temperature too. Those values hang on the gap, and on giving electrons and holes the same relaxation time. r²SCAN usually makes a gap too narrow. HSE06 gives these bands a gap of 1.55 eV.", "The bands have a gap of 1.08 eV, against a gap of 1.09 eV without spin–orbit coupling.", "Within 0.3 eV of their top, the valence bands have maxima at the zone-boundary point k = (1, 0, 0) (one valley). Here k is in the reciprocal axes of the conventional cell. Valleys with a barrier of under 15 meV between them count as one. Where two bands cross, the interpolation can make the crossing look like a valley.", "The sums count the calculated bands' states within 1.2 eV of the band edges, with BoltzTraP2's limit on the Fermi function's argument (fd._FD_XMAX) set to 60. For the second set, our script finds the mean squared velocity at each energy in bins of 0.005 meV, on up to eight randomly shifted k-meshes.", "BoltzTraP2 interpolated the bands from 839 k-points that symmetry leaves distinct, and misses further points near the edges by about 1 meV. The crystal's lattice planes lie up to 11.6 Å apart, so each k-point near a band edge was put on a line of 16 across the zone, at right angles to those planes. As a check, the sums were repeated with lines of half as many, and with a Fourier series that is smoother from one line to the next, each time with other random shifts. That changes the given tables of Seebeck coefficients and conductivities by 3% or less, with a coefficient's size taken as at least 86 μV/K and at most 500.", "The undoped values hang on the gap, and the coefficient above all on the assumption that electrons and holes have the same relaxation time. At 600 K they hold only for a perfect crystal, since a real one's defects can outnumber so few carriers. At 300 K so few carriers cross the gap that they aren't given.", "The values without an axis are for grains of all orientations side by side. In so low a symmetry the axes are the conductivity's principal ones, which are found anew at each doping and temperature. It can conduct under 5% as well along the second and along the third as it does at best, so the coefficient there is of little use, and a few carriers of the other sign can set it.", "The remaining notes are on the crystal's structure and ground state.", "At its size, the gap in r²SCAN+rVV10 is typically 20 to 40% too narrow, by our tests, and can be under half the real one."]}, "run_times": {"this_property": ["r²SCAN single point, 2 runs (10 atoms): 9 s (48 k-points) and 18 s (160 k-points) on 4 vCPUs (Intel Xeon 6975P-C).", "r²SCAN single point with band energies, 3 runs (10 atoms, 48 k-points): from 9 s (bands at 10 k-points) to 17 s (bands at 31 k-points) on 4 vCPUs (Intel Xeon), summing to 42 s.", "r²SCAN+SOC single point with band energies, 3 runs (10 atoms, 48 k-points): from 25 s (bands at 80 k-points) to 61 s (bands at 134 k-points) on 16 vCPUs, summing to 2.0 min.", "r²SCAN+SOC single point with band energies, 3 runs (10 atoms, 48 k-points): from 43 s to 6.5 min (both of those: bands at 202 k-points) on 16 vCPUs (Intel Xeon), summing to 9.1 min.", "BoltzTraP2, band interpolation and Boltzmann transport, 3 runs (10 atoms, 9 bands): from 14 s (426 irreducible k-points) to 20 s (839 irreducible k-points) on 4 vCPUs (AMD EPYC), summing to 50 s.", "BoltzTraP2, band interpolation and search for valleys (10 atoms, 9 bands, 240 irreducible k-points): 4 s on 4 vCPUs (AMD EPYC).", "Together these used 3.1 vCPU-hours."]}}